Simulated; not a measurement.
{"formula": "Ge2TeSe", "space_group": "R3m", "property": "point defect", "of": {"defect": "N on Se's site"}, "method": {"name": "r²SCAN+rVV10 supercell at one k-point, searched from several starting structures in PBEsol, corrected for its size, and set against HSE06's band edges", "program": "VASP 6.6.1, with our DFT code for the band edges and the permittivity, and pydefect 0.10.1 for the correction", "known_error": "Twenty-four acceptors' levels were 0.26 eV from measured ones on average, and mostly too deep; formation energies were 0.5 eV off for Schottky and Frenkel pairs, nearly all in halides, and a like calculation of neutral oxygen vacancies was 0.8 eV off."}, "notes": ["Charges from +1 to −1 were calculated, in a supercell of 48 atoms whose images lie 11.4 Å apart. There, at one mean-value k-point, away from Γ, VASP relaxed ten defect structures with PBEsol, and then, with r²SCAN+rVV10, the best at each charge that the defect held. A relaxation stops, often at its first step in the second functional, once it is predicted to gain under 4 meV more in the first or 8 meV in the second, and that gain is counted. One that runs out of steps may have up to 50 meV left. The size correction (after Kumagai and Oba) uses a static permittivity of 16 to 26 by axis.", "Only the nearest neighbours are listed, so longer bonds may be left out.", "The remaining notes are on the crystal's structure and ground state.", "With spin–orbit coupling a gap in r²SCAN+rVV10 is usually too narrow, so it needn't be nearer the real one than the gap without."], "caution": "Some of these results are doubtful; see the notes after them.", "values": {"host_band_gap_eV": 0.45, "stable_charges": [0, -1], "transition_levels": [{"charges": "0/-1", "above_valence_band_eV": 0.01, "below_conduction_band_eV": 0.44, "kind": "shallow acceptor"}], "formation_energy_with_fermi_level_at_valence_band_top_eV": {"0": 2.13, "-1": 2.14}, "formation_energy_with_fermi_level_in_mid_gap_eV": 1.91, "growth_for_these_energies": {"favours_the_defect": "most", "chemical_potentials_from_elements_at_0_K_eV": {"N": -1.03, "Se": -0.48}, "in_equilibrium_with": ["the phases into which the crystal would decompose, in its place", "elemental Ge", "N₂ gas at 1000 K and 1 bar", "solid GeSe from Alexandria"]}}, "structure": {"cell": {"a": 3.941, "c": 23.933}, "sites": [["Ge", "3a", 0, 0, 0], ["Ge", "3a", 0, 0, 0.17], ["Te", "3a", 0, 0, 0.5681], ["Se", "3a", 0, 0, 0.3864]], "relaxed_in": "r²SCAN+rVV10", "starting_structure": "a calculated one from the Alexandria database"}, "ground_state": {"method": "r²SCAN+rVV10", "program": "our DFT code", "energy_above_hull_meV_per_atom": 85, "magnetic_order": "none"}, "notes_on_the_results": {"notes": ["Aligned by the mean electrostatic potential, HSE06's valence-band top lies 0.03 eV below r²SCAN+rVV10's, and its conduction-band bottom 0.15 eV above r²SCAN+rVV10's, whose gap is 0.26 eV with the supercell's settings. These values leave out spin–orbit coupling, which narrows the ground state's gap by 0.14 eV. Unless it is said below, a deep level stays put while those edges move, so its depth changes by that edge's shift.", "The level (0/−1) is shallow: no deeper state of its hole was found by a search that began in PBEsol, and a hydrogen-like model with a calculated band mass of 0.4 free-electron masses binds it by roughly 0.011 eV.", "At a charge of −1, it has 3 Ge at 1.95 Å, where Se had 3 Ge at 2.61 Å, and lies 0.7 Å off the site.", "These energies put the crystal 85 meV per atom above its competing phases of other formulas, so it is taken as level with them, which narrows the chemical potentials' range or fixes them.", "With the Fermi level at the valence-band top, the formation energy is 4.12 eV at a charge of +1. By these runs that charge is never stable, and in a larger cell the defect may not keep it.", "N₂ is taken as no richer than at 1000 K and 1 bar, and all else is at 0 K. No growth is in equilibrium with so unstable a crystal. Its own atoms' chemical potentials are on average 0.09 eV higher than those that are used, and one element's may be many times that, which would shift the formation energies, but not the levels.", "The remaining notes are on the crystal's structure and ground state.", "Another structure of this formula, one from the Materials Project in space group R-3m, whose strongest bonds, judged by their lengths, form a three-dimensional network, lies 11 meV per atom below the crystal.", "In r²SCAN+rVV10, a gap as narrow as this crystal's is often half the real one, or less."]}, "run_times": {"this_property": ["Our DFT code, r²SCAN single point, 2 runs (4 atoms): 5 s (100 k-points) and 7 s (432 k-points) on 4 vCPUs (AMD EPYC).", "Our DFT code, r²SCAN single point with band energies, 6 runs (4 atoms, 256 k-points): from 6 s (bands at 23 k-points) to 10 s (bands at 152 k-points) on 4 vCPUs (AMD EPYC), summing to 45 s.", "Our DFT code, HSE06 single point with band energies (4 atoms, 196 k-points, bands at 6 k-points): 80 s on 16 vCPUs (AMD EPYC).", "Our DFT code, r²SCAN DFPT Γ-point phonons, permittivity and Born charges with their ground state (4 atoms, 256 k-points, 864-point k-mesh for the density and further k-points of its own for the field's response): 37 s on 16 vCPUs (AMD EPYC).", "pydefect, finite-size charge corrections, 9 runs: 2 to 3 s each on 4 vCPUs (AMD EPYC), summing to 24 s.", "Its runs, timed or not, include those on the perfect crystal, and any on an element, but not those behind its hull of competing phases."]}}